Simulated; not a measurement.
{"formula": "Tb3Fe5O12", "space_group": "Ia-3d", "property": "the thermal expansion, the Grüneisen parameter, and the volume and bulk modulus when warm", "method": {"name": "quasi-harmonic phonons, starting from the crystal as relaxed in r²SCAN+U (U = 2.5 eV on Fe)", "program": "The DFT code; the learned potential PET-OMat", "settings": {"functional": "r2SCAN+U", "axes": false}, "run_in": "r²SCAN+U", "by_quantity": ["bulk modulus: r²SCAN+U, Reuss's bound at 300 K", "Grüneisen parameter, linear thermal expansion: r²SCAN+U, quasi-harmonic to first order, at 300 K", "heat capacity: r²SCAN+U, quasi-harmonic to first order, at constant pressure, with the electrons' part, if any, at 300 K", "mean linear thermal expansion: r²SCAN+U, quasi-harmonic to first order"], "in_general": "Phonons at a few wavevectors are calculated with the crystal pulled and pushed, after relaxing it in the chosen functional. Grüneisen's relation gives the expansion, at the volume of 0 K. Further anharmonicity and magnetic disorder are left out. For 50 simple crystals at 300 K, PBEsol and r²SCAN were typically 5–10% off measurement, and one time in ten a quarter off (Adachi, 2009; Corruccini and Gniewek, 1961; others). The DFT code gives the forces and stresses. Our own scripts take the compliance and the phonons by finite differences, and sum over the modes. Learned potentials, on structures that they relaxed, usually guide the choice of wavevectors and swelling.", "caveats": ["Learned potentials only chose its wavevectors and screened its stability.", "This first-order formula was chosen here over the full quasi-harmonic one because it matched measured expansions better, and this crystal may have been among those compared.", "Our PAW files hold the 4f electrons of Tb in the core, as those of a trivalent ion, so its 4f moments and levels are left out unless a method treats that shell by name."]}, "structure": {"cell": {"a": 12.414}, "sites": [["Tb", "24c", 0.125, 0, 0.25], ["Fe", "16a", 0, 0, 0], ["Fe", "24d", 0.375, 0, 0.25], ["O", "96h", 0.0272, 0.0567, 0.6505]], "relaxed_in": "r²SCAN+U (U = 2.5 eV on Fe)", "starting_structure": "a measured one from the Crystallography Open Database"}, "values": {"mean_linear_thermal_expansion_at_300_K_by_r²SCAN+U_in_10⁻⁶/K": 7.7, "mean_linear_thermal_expansion_from_300_to_1000_K_by_r²SCAN+U_in_10⁻⁶/K": 9.0, "mean_Grüneisen_parameter_at_300_K_by_r²SCAN+U": 1.4, "thermal_pressure_coefficient_at_300_K_by_r²SCAN+U_in_MPa/K": 3.78, "Reuss_bulk_modulus_at_300_K_by_r²SCAN+U_in_GPa": "161.4 (and 168.4 at 0 K without vibrations)", "heat_capacity_at_constant_pressure_at_300_K_by_r²SCAN+U_in_J/(K·mol_of_atoms)": 19.7, "volume_at_300_K_with_vibrations_by_r²SCAN+U_in_Å³_per_atom": "12.09 (and 11.96 without them)", "mean_linear_thermal_expansion_at_300_K_in_the_full_quasi-harmonic_approximation_by_r²SCAN+U_in_10⁻⁶/K": 7.9, "share_of_the_positive_part_of_the_expansion_at_300_K_that_modes_with_a_negative_Grüneisen_parameter_cancel_by_r²SCAN+U_in_%": 0}, "notes_on_the_results": {"notes": ["Thermal expansion, quasi-harmonic to first order, in the DFT code with r²SCAN+U. The phonons are frozen waves at one special wavevector, in a supercell of 160 atoms, with the crystal pulled and pushed by up to 0.8%. The wavevectors were chosen by the learned potential PET-OMat, which gives 9.0 × 10⁻⁶/K for the mean coefficient, on a structure that the potential relaxed and DFT didn't. In our tests on smaller cells such a set typically missed a denser one's mean coefficient by 1%, and one time in ten by 4%.", "At 300 K the mean linear coefficient is 7.7 × 10⁻⁶/K. The mean coefficient is 3.3 at 100 K, 6.2 at 200 K, 8.4 at 400 K, 8.8 at 500 K, 9.2 at 700 K, 9.4 at 1000 K and 9.5 at 1300 K, and averages 9.0 from 300 to 1000 K. The modes and the stiffness are kept as at 0 K, so a real crystal's coefficient usually rises further when hot.", "At 300 K the coefficient is the mean Grüneisen parameter, 1.40, times the heat capacity, 2.70 J/(K cm³), over three times the bulk modulus, 164.0 GPa by Reuss's bound, all at the volume that zero-point motion gives at 0 K. The first two multiply to the thermal pressure coefficient, by which the pressure rises at fixed volume: 3.78 MPa/K. The full quasi-harmonic approximation, which lets the crystal soften as it swells and here, as a simplification, takes each frequency as a straight line in the strain, gives 7.9 × 10⁻⁶/K, and in insulators tends to overshoot.", "The lowest third of the modes, at 149 cm⁻¹ on average and with 42% of their kinetic energy on Tb, have a Grüneisen parameter of 1.49, and add 3.3 × 10⁻⁶/K to the mean coefficient. For the middle third (315 cm⁻¹, 75% on O) those are 1.43 and 2.8, and for the highest (561 cm⁻¹, 89% on O) 1.21 and 1.6. In our test, a finer set of wavevectors typically moved such a parameter by under 0.1, but by up to 0.4, and a frequency by up to 6%. No mode at these wavevectors has a negative Grüneisen parameter.", "Zero-point motion changes the static crystal's volume by +0.68%, and warming to 300 K by a further +0.40%, which makes 12.09 Å³ per atom. That takes the bulk modulus from the static crystal's 168.4 GPa to 161.4. The heat capacity at 300 K is 19.5 J/(K·mol of atoms) at constant volume, and 19.7 at constant pressure.", "The calculated modes' frequencies follow, in cm⁻¹ at the volume of 0 K, with each one's Grüneisen parameter under an even pressure in brackets. At H: 6 × 75 (0.98), 2 × 76 (1.73), 4 × 77 (1.03), 4 × 101 (2.89), 6 × 102 (2.63), 4 × 117 (1.82), 6 × 123 (1.84), 6 × 140 (1.14), 2 × 141 (3.25), 6 × 144 (0.91), 2 × 160 (1.23), 4 × 166 (0.79), 6 × 178 (0.81), 6 × 190 (1.23), 2 × 193 (2.01), 6 × 223 (1.47), 2 × 225 (1.38), 6 × 235 (1.23), 4 × 249 (1.64), 2 × 261 (0.77), 6 × 263 (2.13), 6 × 265 (1.06), 6 × 282 (1.23), 6 × 292 (1.52), 4 × 294 (1.32), 4 × 308 (1.47), 6 × 318 (1.29), 6 × 324 (1.42), 6 × 334 (1.46), 2 × 335 (1.32), 6 × 344 (1.48), 2 × 347 (1.86), 4 × 370 (1.32), 6 × 371 (1.49), 6 × 412 (1.27), 6 × 427 (0.97), 4 × 429 (1.10), 6 × 435 (0.99), 2 × 459 (1.14), 6 × 463 (1.06), 6 × 494 (1.00), 4 × 553 (1.65), 4 × 564 (1.62), 6 × 577 (1.60), 6 × 592 (1.52), 2 × 635 (1.35), 6 × 636 (1.31), 6 × 682 (1.13), 6 × 690 (1.12), 2 × 694 (1.14), 6 × 717 (1.09).", "In DFT the crystal is stable at the wavevectors that were calculated, near the volume that zero-point motion gives it, and hasn't been tested elsewhere. It is stable throughout the zone in the learned potential PET-OMat, on a structure that the potential relaxed and DFT didn't. Left out are defects, melting and other changes of phase, and any anharmonicity beyond the modes' shift with strain. The spins keep their order at 0 K, so what its loss does to the volume, which makes Invar and other magnets shrink, is left out too."], "on_the_method": {"caveats": ["The wavevectors were chosen by the learned potential PET-OMat, which gives 9.0 × 10⁻⁶/K for the mean coefficient, on a structure that the potential relaxed and DFT didn't. In our tests on smaller cells such a set typically missed a denser one's mean coefficient by 1%, and one time in ten by 4%.", "For the middle third (315 cm⁻¹, 75% on O) those are 1.43 and 2.8, and for the highest (561 cm⁻¹, 89% on O) 1.21 and 1.6. In our test, a finer set of wavevectors typically moved such a parameter by under 0.1, but by up to 0.4, and a frequency by up to 6%."]}}, "run_times": {"this_calculation": ["The learned potential PET-OMat, relaxation, and quasi-harmonic phonons in supercells (80-atom unit cell): 1.9 min on 16 vCPUs (Intel Xeon).", "r²SCAN+U single point, 24 runs (spin-polarised): from 27 s (80 atoms, 3×3×3 k-mesh) to 12 min (160 atoms, 16 k-points) on 16 vCPUs, summing to 2.1 h.", "Together these used 34 vCPU-hours."]}}